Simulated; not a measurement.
{"material": "amorphous Si₅₁Ca₃₉B₁₀ oxynitride with 18% N", "nominal_atomic_percent": {"B": 4.11, "Ca": 16.04, "N": 10.6, "O": 48.27, "Si": 20.98}, "how_its_cells_were_made": "The learned potential PET-MAD-S 1.6 cooled 6 melts of about 97 atoms (starting temperature 4100 to 4500 K) at 110 to 120 K/ps, with its pressure corrected to DFT's, to 45% of their starting temperature, and then to 300 K in a few ps. VASP, in r²SCAN+rVV10 without spin, then relaxed each glass's atoms and volume at 0 K. Springs kept the hot anions from pairing. So fast a quench leaves more disorder than a real glass has, and the composition may really crystallise or unmix.", "caution": "Some of these results are doubtful; see the notes after them.", "cell": "Number 3 of 6. One cell's values scatter about the glass's.", "atoms_in_the_cell": {"B": 4, "Ca": 15, "N": 10, "O": 46, "Si": 20}, "structure": {"method": "A learned potential's quench, last relaxed in r²SCAN+rVV10 by our DFT code.", "cubic_cell_side_angstrom": 10.815, "positions_angstrom": {"B": [[8.7, 2.67, 3.51], [5.81, 10.66, 4.19], [7.18, 4.74, 5.86], [7.3, 3.47, 10.4]], "Ca": [[3.76, 5.41, 6.3], [4.17, 2.37, 3.35], [9.11, 0.02, 3.23], [0.05, 3.29, 1.52], [10.36, 2.15, 9.0], [6.87, 7.68, 5.27], [3.51, 4.6, 0.88], [2.83, 8.2, 10.13], [0.11, 7.17, 1.06], [7.44, 6.83, 0.44], [1.05, 1.74, 5.71], [1.67, 10.01, 3.22], [10.11, 4.83, 5.96], [5.69, 2.09, 6.99], [8.8, 7.15, 8.16]], "N": [[7.74, 0.83, 6.93], [7.79, 10.33, 9.36], [5.96, 8.52, 1.27], [5.01, 9.52, 4.84], [4.94, 6.94, 3.51], [5.43, 1.05, 4.82], [0.56, 7.93, 3.44], [7.72, 2.29, 9.92], [8.93, 8.8, 4.74], [4.59, 8.96, 8.78]], "O": [[9.56, 5.17, 1.61], [9.01, 7.77, 2.15], [1.81, 4.67, 2.4], [1.62, 2.26, 7.83], [0.36, 7.99, 6.13], [9.46, 9.49, 7.35], [7.39, 3.42, 6.27], [4.07, 3.49, 7.41], [2.12, 4.85, 8.25], [9.88, 2.64, 6.78], [9.43, 6.21, 4.12], [0.21, 0.4, 2.09], [2.79, 0.51, 4.71], [5.2, 7.08, 6.84], [1.27, 6.53, 10.06], [0.08, 10.56, 5.22], [2.79, 7.98, 5.11], [1.43, 5.78, 5.01], [10.4, 5.6, 8.1], [8.48, 3.99, 3.86], [1.44, 9.42, 0.66], [8.64, 1.79, 4.59], [6.04, 4.96, 5.02], [8.26, 10.02, 1.14], [3.18, 2.98, 9.85], [8.98, 2.22, 2.31], [3.03, 3.82, 4.69], [10.19, 10.66, 10.34], [1.24, 1.36, 10.75], [9.25, 8.11, 10.25], [6.72, 7.14, 9.08], [7.17, 5.85, 2.75], [3.41, 1.86, 1.32], [6.14, 0.44, 0.57], [3.87, 6.82, 0.84], [3.97, 0.26, 7.1], [7.91, 5.76, 6.31], [6.92, 4.6, 10.79], [3.58, 8.79, 2.69], [6.66, 10.51, 3.09], [5.58, 0.87, 8.91], [3.28, 0.26, 9.76], [5.0, 4.32, 2.57], [6.96, 8.93, 7.22], [0.35, 3.99, 10.09], [0.43, 3.47, 4.29]], "Si": [[0.75, 5.27, 9.17], [4.37, 10.58, 8.65], [9.66, 7.79, 3.6], [0.6, 10.78, 0.59], [7.96, 10.2, 7.65], [4.14, 0.11, 5.48], [1.25, 7.41, 4.86], [1.71, 4.41, 3.99], [8.89, 9.66, 10.47], [8.47, 2.1, 6.2], [2.88, 1.58, 10.67], [6.63, 10.0, 1.5], [8.72, 5.32, 2.94], [6.86, 0.84, 9.95], [5.74, 5.41, 3.44], [5.77, 7.97, 8.08], [4.64, 7.75, 1.87], [2.73, 3.32, 8.27], [10.12, 9.29, 5.83], [4.09, 8.26, 4.18]]}}, "density": {"method": "The volume that VASP's r²SCAN+rVV10 gave after the learned potential's quench.", "known_error": "It was 4% from the measured density (root mean square) in 45 oxide glasses and dense films.", "g_per_cm3": 2.73}, "thermal_conductivity": {"method": "Calculated by the harmonic theory of Allen and Feldman, in r²SCAN+rVV10 without spin, by our plane-wave PAW DFT code. That relaxed the cell's atoms again at its volume, to 0.003 eV/Å, and found its force constants by perturbation theory, at 500 eV and Γ. They were interpolated to 4×4×4 wavevectors, with the long-ranged forces of the Born charges. A mode's diffusivity sums its couplings to the others by the heat flux, and we gave that sum's delta function a Gaussian's standard deviation of 1.4 meV, which is four spacings of the lower half of the modes. The modes have Bose–Einstein statistics, and the structure is frozen at every temperature. Anharmonicity, the long free paths of sound waves, any electrons' heat and a film's interfaces are left out.", "known_error": "It usually reads low, and it failed its check on films. For about 55 bulk oxide glasses at room temperature, it gave a median 0.8 of the measured value, and 0.65 to 1.1 for eight in ten. About a quarter of those were measured as diffusivities, which we multiplied by our own heat capacities. For 19 oxide and nitride films the median was 0.8 too, but that range was 0.5 to 1.6, and it predicted the changes between one laboratory's films no better than assuming none. In–Zn and In–Ga–Zn oxides read 0.45 to 0.75, and no oxide of Hf or Zr could be checked. Other temperatures are nearly unchecked, and the cold values can be much lower still, as Si₃N₄'s was at 100 K.", "at_300_k_w_per_m_k": 0.856, "along_x_y_and_z_at_300_k_w_per_m_k": [0.914, 0.852, 0.802], "by_temperature_w_per_m_k": {"100 K": 0.456, "150 K": 0.624, "200 K": 0.73, "250 K": 0.803, "300 K": 0.856, "400 K": 0.925, "500 K": 0.967, "600 K": 0.994}}, "dielectric_response": {"method": "Perturbation theory in r²SCAN+rVV10 by our DFT code, on a shifted 2×2×2 mesh, with the ions' part from the harmonic modes at Γ. One soft mode can dominate that part in a cell.", "known_error": "These weren't themselves checked against measurements. In 356 oxide cells both constants were a median 2% above those of a method in VASP, whose static constant erred by about 25% against measured oxides. That one was 1.6 to 1.8 times too high for five of nine films with much La or Zr, and only 0.4 to 0.6 of the four highest measured constants, those of Nb₂O₅, SrTa₂O₆, LaLuO₃ and a bismuth borate.", "electronic_dielectric_constant": 2.81, "static_dielectric_constant": 7.87, "mean_born_charges_e": {"B": 1.99, "Ca": 2.38, "N": -2.09, "O": -1.82, "Si": 3.05}}, "notes_on_the_results": {"caution": ["In this cell, as last relaxed in r²SCAN+rVV10 by our DFT code, boron has only two neighbours within 2 Å at 1 of 4 sites. The learned potential's fast quench often leaves such atoms, which a real glass needn't have. In r²SCAN+rVV10, cells with them typically have a harmonic mode at 1,800 to 2,100 cm⁻¹, which cells without them lack."]}, "run_times": ["r²SCAN+rVV10 relaxation, perturbation theory with a field and Allen–Feldman sums in our DFT code (95 atoms): 330 s on 16 vCPUs (AMD EPYC)."]}